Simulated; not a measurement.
{"material": "amorphous Nb₀.₈Ti₀.₂O₂.₄ on Si", "family": "amorphous insulators on silicon, germanium and other cubic channels", "design": {"channel": "Si", "host": "Nb", "guest": "Ti", "share": 0.2, "nitrogen": 0}, "what": "one cell of amorphous Nb₀.₈Ti₀.₂O₂.₄", "formula": "Nb24Ti6O72", "method": "Quenched from the melt with the learned potential PET-MAD, which also gave the vibrations, and relaxed with its cell in r²SCAN (our DFT code). The gap with vibrations is from one snapshot, so its difference from the gap at rest is noisy. A gap is at Γ. It passes over one filled level for every 20 anions, and up to as many empty ones that are spread over fewer than ten atoms. Our DFT code is version 0.2.0, and VASP is version 6.6.1, in our patched build r10. PET-MAD gives forces in two ways, as the gradient of its energy and by a quicker direct prediction, which needn't agree with it. This cell was quenched with the gradient, and the glasses in the method's own check against measurements with the direct forces. The optical permittivity is from r²SCAN in VASP.", "check_against_measurements": {"summary": "This method failed its check, against internal photoemission from one group on 12 channels and photoemission from seven groups on silicon. Between channels, a change in the insulator's conduction edge over the channel's valence edge was 0.68 eV off (root mean square), where 0.5 was allowed and predicting no change gives 0.70. A change of insulator was 0.69 eV off for electrons, against 0.64, and 0.87 for holes, against 0.92. Without silica, both were about twice as far off as predicting no change. Against internal photoemission, the conduction edges of insulators other than silica lay 0.5 eV too low on silicon, on average, and 0.5 eV too high on germanium. Barriers for holes were 0.7 eV too high on average, and Al₂O₃'s and HfO₂'s on silicon 0.9 to 2.3 eV too high. Nine of the alloy channels weren't compared, SiGe among them. The channel's gap, which the barrier for electrons subtracts, is unchecked, as are the density, the permittivity and the bonds.", "properties": {}}, "caveats": ["By our own rule, a cell is partly crystallised if its cations' strongest Bragg peak is over half a perfect crystal's. Glassy ones have 0.15 to 0.4 of it, and some lie between.", "The hybrid's gaps of these glasses can miss those of real films by about 2 eV either way. Silica's is 9.9 eV against a measured 8.9 (Afanas'ev and Stesmans, 2000)."], "quench_ps": 14.4, "partly_crystallised": false, "density_g_cm3": 3.66, "optical_permittivity_zz": 4.141, "gap_ev": {"r2scan": 3.537, "hse06": 4.583, "dielectric_dependent_pbe0": 5.267, "dielectric_dependent_pbe0_with_vibrations": 4.787}, "cations": {"Nb": {"anions_around": 5.25, "median_bond_angstrom": 1.926}, "Ti": {"anions_around": 4.833, "median_bond_angstrom": 1.861}}, "largest_force_left_ev_angstrom": 0.049, "structure_from_learned_potential": {"lattice_angstrom": [[11.825, 0.0, 0.0], [0.0, 11.825, 0.0], [0.0, 0.0, 11.825]], "sites_fractional": [["O", 0.6904, 0.0235, 0.2948], ["Nb", 0.6359, 0.7716, 0.0168], ["Nb", 0.2819, 0.0387, 0.9914], ["O", 0.1262, 0.3269, 0.2488], ["Nb", 0.8432, 0.981, 0.3204], ["O", 0.9921, 0.7269, 0.5838], ["O", 0.4306, 0.7906, 0.5146], ["Nb", 0.763, 0.3879, 0.259], ["O", 0.0459, 0.7301, 0.119], ["O", 0.91, 0.1802, 0.9946], ["Nb", 0.297, 0.5489, 0.0196], ["O", 0.6529, 0.8944, 0.6909], ["O", 0.8862, 0.874, 0.7211], ["O", 0.8682, 0.9615, 0.9492], ["O", 0.5499, 0.9853, 0.5371], ["Nb", 0.552, 0.9847, 0.3659], ["O", 0.5143, 0.1411, 0.3854], ["O", 0.6186, 0.9233, 0.9317], ["Nb", 0.0487, 0.4097, 0.3711], ["O", 0.2345, 0.6427, 0.5259], ["O", 0.4413, 0.9247, 0.2743], ["Nb", 0.8959, 0.7034, 0.4628], ["O", 0.4106, 0.5, 0.1331], ["O", 0.4012, 0.3038, 0.512], ["O", 0.0392, 0.1257, 0.6286], ["O", 0.7468, 0.4985, 0.7031], ["O", 0.1679, 0.3213, 0.4711], ["O", 0.6483, 0.5121, 0.2721], ["O", 0.7502, 0.7662, 0.8901], ["O", 0.1263, 0.5644, 0.9768], ["Nb", 0.9714, 0.0407, 0.051], ["O", 0.189, 0.2235, 0.775], ["Ti", 0.7736, 0.527, 0.989], ["O", 0.6495, 0.1791, 0.9909], ["O", 0.1284, 0.5383, 0.2721], ["O", 0.7975, 0.244, 0.1833], ["O", 0.7908, 0.3754, 0.9045], ["Ti", 0.1287, 0.5719, 0.62], ["O", 0.2463, 0.7657, 0.3216], ["Nb", 0.3481, 0.6898, 0.43], ["O", 0.9158, 0.0836, 0.4069], ["O", 0.5996, 0.2138, 0.5868], ["O", 0.9533, 0.2984, 0.4518], ["O", 0.8869, 0.5657, 0.8785], ["O", 0.051, 0.1158, 0.1785], ["Ti", 0.1817, 0.0774, 0.7091], ["Nb", 0.1732, 0.3689, 0.8238], ["O", 0.0215, 0.3736, 0.856], ["O", 0.1396, 0.6808, 0.7287], ["Nb", 0.0358, 0.8032, 0.732], ["Nb", 0.4875, 0.5105, 0.2719], ["O", 0.2482, 0.1729, 0.0687], ["Nb", 0.2782, 0.217, 0.4739], ["O", 0.8157, 0.5617, 0.4644], ["O", 0.2645, 0.6806, 0.1255], ["Nb", 0.5978, 0.807, 0.5628], ["O", 0.9975, 0.7033, 0.3447], ["O", 0.0559, 0.5181, 0.481], ["Ti", 0.1751, 0.1927, 0.2063], ["O", 0.9838, 0.5136, 0.6784], ["O", 0.8765, 0.2957, 0.6737], ["O", 0.4857, 0.3595, 0.311], ["O", 0.8755, 0.5873, 0.084], ["O", 0.12, 0.9282, 0.7054], ["Ti", 0.5721, 0.0682, 0.9059], ["Nb", 0.6884, 0.5586, 0.5734], ["O", 0.439, 0.0617, 0.9854], ["O", 0.7089, 0.8077, 0.1364], ["Nb", 0.3689, 0.799, 0.1755], ["O", 0.5634, 0.6528, 0.612], ["Nb", 0.6339, 0.0717, 0.6565], ["Nb", 0.9154, 0.1849, 0.5591], ["O", 0.5153, 0.0949, 0.7649], ["Nb", 0.8901, 0.431, 0.764], ["Nb", 0.7771, 0.9079, 0.8299], ["Nb", 0.9979, 0.6502, 0.9918], ["O", 0.1026, 0.0077, 0.9826], ["O", 0.2669, 0.0288, 0.8326], ["O", 0.9085, 0.956, 0.1795], ["O", 0.2843, 0.9188, 0.097], ["Nb", 0.7751, 0.2621, 0.0239], ["O", 0.7034, 0.3009, 0.3763], ["O", 0.3705, 0.615, 0.916], ["Ti", 0.123, 0.6822, 0.248], ["O", 0.4478, 0.6895, 0.2747], ["O", 0.6204, 0.838, 0.4089], ["O", 0.4756, 0.7859, 0.0647], ["O", 0.7454, 0.7296, 0.5575], ["Nb", 0.5558, 0.2888, 0.4523], ["O", 0.2039, 0.4584, 0.697], ["O", 0.6037, 0.4416, 0.5122], ["O", 0.7192, 0.0659, 0.8023], ["O", 0.7834, 0.0945, 0.5872], ["O", 0.8489, 0.8514, 0.4062], ["O", 0.6459, 0.6092, 0.0002], ["O", 0.2681, 0.1019, 0.5866], ["O", 0.0101, 0.7742, 0.8879], ["O", 0.9074, 0.4384, 0.2858], ["O", 0.4073, 0.5417, 0.4121], ["O", 0.7266, 0.411, 0.0949], ["O", 0.2695, 0.3989, 0.9454], ["O", 0.2634, 0.1507, 0.3311]]}, "structure_after_r2scan": {"lattice_angstrom": [[12.006, -0.262, -0.285], [-0.262, 11.891, -0.027], [-0.285, -0.027, 11.672]], "sites_fractional": [["O", 0.6758, 0.0231, 0.2739], ["Nb", 0.643, 0.773, 0.0222], ["Nb", 0.2884, 0.0353, 0.9984], ["O", 0.1345, 0.3229, 0.2536], ["Nb", 0.8252, 0.9762, 0.2985], ["O", 0.9729, 0.7367, 0.5731], ["O", 0.4368, 0.7882, 0.5129], ["Nb", 0.764, 0.3977, 0.2644], ["O", 0.0529, 0.7329, 0.116], ["O", 0.9137, 0.1968, 0.0097], ["Nb", 0.2873, 0.5452, 0.0275], ["O", 0.6561, 0.8928, 0.6897], ["O", 0.88, 0.8677, 0.7204], ["O", 0.8838, 0.9757, 0.9355], ["O", 0.5515, 0.9871, 0.534], ["Nb", 0.5497, 0.9895, 0.3606], ["O", 0.5243, 0.1454, 0.3829], ["O", 0.6255, 0.919, 0.9318], ["Nb", 0.0564, 0.4069, 0.3678], ["O", 0.2514, 0.628, 0.545], ["O", 0.4314, 0.926, 0.2734], ["Nb", 0.8875, 0.7036, 0.4437], ["O", 0.4066, 0.5011, 0.139], ["O", 0.4135, 0.3004, 0.5168], ["O", 0.0307, 0.1277, 0.6238], ["O", 0.7465, 0.4988, 0.6953], ["O", 0.1779, 0.3332, 0.4806], ["O", 0.6477, 0.5124, 0.2687], ["O", 0.7636, 0.7738, 0.9064], ["O", 0.121, 0.564, 0.9716], ["Nb", 0.98, 0.0582, 0.0456], ["O", 0.1686, 0.2162, 0.8008], ["Ti", 0.7746, 0.532, 0.9839], ["O", 0.6522, 0.1796, 0.9875], ["O", 0.1271, 0.535, 0.267], ["O", 0.7872, 0.2531, 0.1896], ["O", 0.787, 0.3779, 0.9016], ["Ti", 0.1349, 0.5592, 0.6269], ["O", 0.2458, 0.7544, 0.3324], ["Nb", 0.3468, 0.6795, 0.4364], ["O", 0.8933, 0.0764, 0.3985], ["O", 0.6112, 0.2216, 0.5938], ["O", 0.9637, 0.2909, 0.4415], ["O", 0.8861, 0.5683, 0.8736], ["O", 0.0687, 0.1055, 0.1866], ["Ti", 0.1754, 0.0774, 0.7231], ["Nb", 0.1553, 0.3629, 0.8424], ["O", 0.0053, 0.3699, 0.8621], ["O", 0.1274, 0.6826, 0.7173], ["Nb", 0.0276, 0.803, 0.7239], ["Nb", 0.4885, 0.5022, 0.2782], ["O", 0.2715, 0.1639, 0.0907], ["Nb", 0.2783, 0.2257, 0.4914], ["O", 0.8075, 0.5603, 0.4534], ["O", 0.2655, 0.6785, 0.128], ["Nb", 0.6002, 0.8085, 0.5567], ["O", 0.9993, 0.6954, 0.3409], ["O", 0.0646, 0.515, 0.4824], ["Ti", 0.1894, 0.1901, 0.2175], ["O", 0.9833, 0.5074, 0.6781], ["O", 0.8714, 0.2955, 0.6608], ["O", 0.4852, 0.3523, 0.3069], ["O", 0.8788, 0.5946, 0.0813], ["O", 0.1107, 0.9298, 0.6976], ["Ti", 0.5725, 0.0614, 0.9064], ["Nb", 0.6874, 0.5642, 0.5659], ["O", 0.4452, 0.0545, 0.9867], ["O", 0.7155, 0.8107, 0.1482], ["Nb", 0.3802, 0.7913, 0.1751], ["O", 0.5688, 0.655, 0.6107], ["Nb", 0.6387, 0.0738, 0.6556], ["Nb", 0.912, 0.1816, 0.548], ["O", 0.5188, 0.0871, 0.7626], ["Nb", 0.884, 0.426, 0.7563], ["Nb", 0.7794, 0.9084, 0.8283], ["Nb", 0.9999, 0.6516, 0.9844], ["O", 0.1088, 0.0356, 0.9756], ["O", 0.2696, 0.0245, 0.8341], ["O", 0.8973, 0.9756, 0.1633], ["O", 0.2863, 0.9078, 0.0861], ["Nb", 0.7756, 0.269, 0.0262], ["O", 0.7086, 0.3114, 0.3854], ["O", 0.3577, 0.6008, 0.9173], ["Ti", 0.1215, 0.6801, 0.2496], ["O", 0.4498, 0.6932, 0.2816], ["O", 0.6204, 0.8491, 0.4024], ["O", 0.484, 0.783, 0.067], ["O", 0.7411, 0.731, 0.5402], ["Nb", 0.5631, 0.2887, 0.4557], ["O", 0.1999, 0.4512, 0.7189], ["O", 0.5948, 0.4532, 0.4964], ["O", 0.7226, 0.0656, 0.8032], ["O", 0.779, 0.0899, 0.5833], ["O", 0.8423, 0.8409, 0.3736], ["O", 0.6502, 0.6134, 0.9971], ["O", 0.2624, 0.1165, 0.6075], ["O", 0.0157, 0.7762, 0.8833], ["O", 0.9122, 0.442, 0.2866], ["O", 0.3995, 0.5344, 0.4071], ["O", 0.7324, 0.4172, 0.0934], ["O", 0.2462, 0.3888, 0.9736], ["O", 0.2653, 0.1486, 0.3524]]}, "run_times": ["r²SCAN and HSE06 on the channel's crystal in our DFT code (8 atoms): 26 s on 16 vCPUs (Intel Xeon).", "melt and quench of the insulator on the channel with PET-MAD, 10 runs (223 atoms): 763 to 1,751 s each on 16 vCPUs (AMD EPYC, Intel Xeon).", "r²SCAN relaxation of the stack in our DFT code, 10 runs (223 atoms): 182 to 575 s each on 16 vCPUs (AMD EPYC, Intel Xeon).", "melt, quench and vibrations of the glass with PET-MAD, on its energy's gradient, 6 runs (102 atoms): 1,622 to 1,742 s each on 4 vCPUs (Intel Xeon).", "r²SCAN relaxation of the glass in our DFT code, 6 runs (102 atoms): 214 to 2,895 s each on 16 vCPUs (AMD EPYC, Intel Xeon).", "levels of the glass in our DFT code, once with HSE06 and twice with dielectric-dependent PBE0, 6 runs (102 atoms): 273 to 605 s each on 16 vCPUs (AMD EPYC, Intel Xeon)."]}